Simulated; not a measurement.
{"formula": "Ba2Sb4SiS10", "space_group": "P4_2/mbc", "property": "relaxed structure and formation energy", "method": {"name": "r²SCAN+rVV10", "program": "dft"}, "notes": ["A learned potential took the relaxation's first steps, and DFT finished it. No distortion of lower symmetry was looked for, except any that an order of spins or orbitals brings, so the crystal may be unstable against one.", "The values with spin–orbit coupling rest on a further run, with no atom moved. All the others leave it out.", "The hull is built from a list of measured and predicted phases of these elements, in the same method. Most of those were relaxed by a learned potential and then loosely by DFT, which in a few left the potential's cell as it was.", "A label such as Sb1 counts that element's sites, in the structure's order.", "Our list of phases has no other structure of this formula, so none was compared.", "The gap in r²SCAN+rVV10 is typically 20 to 30% too narrow, by our tests."], "structure": {"cell": {"a": 11.35, "c": 13.509}, "sites": [["Ba", "8g", 0.2325, 0.7325, 0.25], ["Sb", "8h", 0.0349, 0.8426, 0], ["Sb", "8h", 0.1347, 0.4166, 0], ["Si", "4b", 0, 0, 0.25], ["S", "8h", 0.2294, 0.7445, 0], ["S", "16i", 0.0193, 0.1477, 0.3454], ["S", "16i", 0.0226, 0.3219, 0.1331]], "relaxed_in": "r²SCAN+rVV10", "before_relaxation": {"source": "a guess, made by putting other elements into another crystal's structure, and relaxing or resizing it with learned potentials", "space_group": "P4_2/mbc", "cell": {"a": 11.569, "c": 13.618}, "sites": [["Ba", "8g", 0.2314, 0.7314, 0.25], ["Sb", "8h", 0.0376, 0.8468, 0], ["Sb", "8h", 0.1328, 0.4105, 0], ["Si", "4b", 0, 0, 0.25], ["S", "8h", 0.227, 0.7468, 0], ["S", "16i", 0.022, 0.1461, 0.3439], ["S", "16i", 0.0254, 0.3151, 0.1317]]}}, "values": {"formation_energy_eV_per_atom": -0.985, "energy_above_hull_meV_per_atom": 0, "cohesive_energy_eV_per_atom": 4.0, "band_gap_eV": 1.65, "gap_is_direct": true, "least_direct_gap_eV": 1.65, "density_g_per_cm3": 4.24, "volume_Å3_per_atom": 25.59, "magnetic_order": "none", "formation_energy_with_spin_orbit_eV_per_atom": -0.979, "band_gap_with_spin_orbit_eV": 1.63, "least_direct_gap_with_spin_orbit_eV": 1.63, "dimensions_of_bonding": 3, "is_polar": false, "nearest_neighbours_Å": {"Si–S": 2.13, "Sb–S": 2.45, "Ba–S": 3.24}, "neighbours": {"Ba": "10 S at 3.24 to 3.42 Å", "Sb1": "5 S (1 at 2.47, 2 at 2.67 and 2 at 2.91 Å)", "Sb2": "5 S (2 at 2.45, 1 at 2.49 and 2 at 3.32 Å) [SbS₃ trigonal pyramid; 3 more S at 3.87 to 3.90 Å]", "Si": "4 S at 2.13 Å [SiS₄ tetrahedron, angles 105 to 112°]", "S1 and S3": "2 Sb at 2.45 to 2.67 Å (87 to 102° apart) and 2 Ba at 3.35 to 3.38 Å", "S2": "1 Si at 2.13 Å, 2 Sb at 2.91 and 3.32 Å and 2 Ba at 3.24 and 3.42 Å"}, "shortest_distances_of_other_pairs_Å": {"Sb–Sb": 3.52, "Sb–Si": 3.84}, "lowest_mixture_of_other_formulas": [{"formula": "BaSb2S4", "space_group": "P2_1/c", "share_of_atoms": 0.618, "formation_energy_eV_per_atom": -1.015, "structure_is_from": "the Materials Project"}, {"formula": "BaSi2S5", "space_group": "Fd-3m", "share_of_atoms": 0.235, "formation_energy_eV_per_atom": -1.289, "structure_is_by_analogy": true}, {"formula": "Sb2S3", "space_group": "Pnma", "share_of_atoms": 0.147, "formation_energy_eV_per_atom": -0.319, "structure_is_from": "the Materials Project"}], "energy_above_that_mixture_meV_per_atom": -7}, "notes_on_the_results": {"notes": ["Through its 10 S, Ba shares faces with 4 Sb, edges with 4 Ba and 2 Si, and corners with 2 Ba and 8 Sb. Through its 5 S, each Sb shares faces with 2 Ba and 1 Sb, an edge with 1 Sb, and corners with 4 Ba and 2 Si. Through its 4 S, Si shares edges with 4 Ba, and corners with 8 Sb.", "The formation energy is relative to bcc Ba, rhombohedral Sb, diamond Si and orthorhombic S₈.", "The relaxed crystal is itself among the listed phases, one built by analogy with a form of Ba₂GeSb₄S₁₀.", "No moments survive from a start with parallel spins.", "The band gap is direct, at Γ."], "on_the_method": {"known_error": "On compounds with a large volume per atom in our tests, it missed measured formation enthalpies by 0.06 eV per atom and volumes by 1.7% on average. Its competing phases and elements may have used any of our builds. Put on one zero, their energies agreed within 0.13 meV per atom in nine of ten, but about one magnetic run in fifty ended in another state."}}, "run_times": {"relaxation_and_ground_state": ["The learned potential PET-MAD, first guess at the structure, which DFT may not use (68 atoms): 13 s on 4 vCPUs (Intel Xeon).", "r²SCAN+rVV10 single point, 3 runs (68 atoms): from 9 s (4 k-points) to 22 s (36 k-points) on 16 vCPUs (AMD EPYC), summing to 48 s.", "r²SCAN+rVV10 relaxation (68 atoms, 8 k-points, 9 steps): 28 s on 16 vCPUs (AMD EPYC).", "r²SCAN+rVV10 single point with band energies, 2 runs (68 atoms, 8 k-points): 18 s (bands at 3 k-points) and 31 s (bands at 21 k-points) on 16 vCPUs (AMD EPYC).", "r²SCAN+rVV10+SOC single point with band energies, 2 runs (68 atoms, 4 k-points, bands at 8 k-points): 50 to 81 s each on 16 vCPUs (AMD EPYC).", "Together these used 69 vCPU-minutes."]}}